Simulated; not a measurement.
{"film": "amorphous InGaZnO₄", "defect": "one H in an oxygen vacancy", "method": "Plane-wave PAW DFT in VASP 6.6.1, with the potentials In_d, Ga_d_GW, Zn, O and H, at 450 eV, in a periodic amorphous cell of about 72 metal atoms, made self-consistent at the one k-point (¼, ¼, ¼). Each run begins with a rough one in PBEsol, which in a charged cell gives a BRMIX warning, as it starts from neutral atoms. Every run is a single point at a structure that r²SCAN relaxed in our DFT code, in a cell that a learned potential had quenched. A defect's structure is a minimum from a search about one site. It needn't be the lowest there, nor its charge the stable one. The cell has one defect for about 100 O, and a uniform background cancels any charge. Its O are matched to the perfect film's by the least movement, which also names any vacant site, and a distance from the defect is from the nearest of that site and its H. r²SCAN and LAK are meta-GGAs, and HSE06 is a screened hybrid. A shift is a core electron's binding energy, as XPS sees it, less its element's mean in the perfect cell. An initial-state shift has no hole, and is that of the depth of r²SCAN's 1s level, for the metals too. A shift with the hole comes from the cost in total energy of taking an electron from one atom's O 1s, In 3d, Ga 2p or Zn 2p shell and out of the cell, while the valence electrons relax, without spin, and the atoms and the other core electrons are held. That cost less the 1s level's depth is set against its mean over eight O, or two atoms of that metal, drawn at random from the perfect cell, and the difference is added to the initial-state shift. A defect's cell is aligned with the perfect one on the levels of the half of the atoms that lie furthest from the defect. The atoms described are any hydroxyl's O, the nearest metal to any H on metal and, where electrons are trapped, the nearby metal or pair of metals whose spheres gain most s electrons in r²SCAN. Beside an H, those must also match the metals that hold the electrons in our DFT code. If that leaves no O or no metal, the most changed one is added, which is that within 4 Å whose 1s level the defect moves most, up or down. In, Ga and Zn count as bonded to O within 2.65, 2.35 and 2.5 Å, and to H within 2.45, 2.2 and 2.25, and H to O within 1.3.", "film's_making": "The film is modelled by 8 cubic, periodic and stoichiometric cells of 168 atoms, with no surface and no hydrogen of their own. A learned potential cooled each from a melt, at 10 K/ps from 1,900 to 700 K, at no pressure. r²SCAN relaxed the cells to zero pressure, though a cube keeps a shear stress of about 1 GPa, and aged them: it put a vacancy (neutral, and +2) or a proton at each O, or a hydride beside each metal atom, relaxed, undid that and relaxed again, and kept any form that was over 0.04 eV lower with no O–O or metal–metal bond. A wider search can still find lower ones. A sputtered or ALD film isn't made so, and its structure may differ.", "known_errors": "An initial-state shift can have the wrong sign beside a defect: in our first 450 or so defects, r²SCAN's hole added 0.4 to 1.0 eV at a hydroxyl, and took 0.3 to 1.0 eV from a metal with trapped electrons, 0.2 ± 0.1 from a hydride's metal and 0.1 ± 0.2 from an O beside a vacancy. Beside a charged defect that was alone, with no free carriers, the shifts would be roughly 0.2 eV higher for each positive charge and lower for each negative one, which can be 100% of them, and that isn't added. The few drawn atoms leave the zero of the shifts with a hole unsure by about 0.04 eV, or 8% of a shift of 0.5 eV. In five defects' cells, a cutoff of 600 eV or four k-points moved r²SCAN's shifts by at most 0.01 eV, or 2% of their mean size. Between gases, such shifts were within about 5% of those of PySCF with all electrons, though each metal had only two or three gases. No larger cell was tried, and no second code has repeated a film.", "lab_check": "Against hydroxyls' measured O 1s shifts in eight crystalline hydroxides and oxyhydroxides, r²SCAN's were 14% (0.16 eV) off on average, mostly too small, which passes our bar of 25%. LAK's and HSE06's were 12% off. In amorphous InGaZnO₄, ZnGa₂O₄ and ZnAl₂O₄, seven separations of O 1s from a metal's line, less the same in that metal's own oxide, were 92% (0.23 eV) off in r²SCAN, which misses that bar, though the sources themselves scatter by 0.1 to 0.3 eV. The shifts of metal–metal bonds in GaSe and InSe had the right sign and were 33% too small, but are too few for a test. No shift at a vacancy or a hydride was checked.", "series": "XPS shifts: single H atoms in oxygen vacancies in amorphous InGaZnO₄", "cell": {"name": "cell 1, site 97, from a still later search", "atoms_with_no_defect": "In24 Ga24 Zn24 O96", "side_Å": 12.93, "film's_density_g/cm³": 5.84}, "charge": "−1", "hydrogen_is": "H on metal", "metals_about_the_vacant_site_in_the_perfect_film": "InGa2Zn", "atoms_within_4_Å_of_the_defect_or_described_below,_by_their_numbers_in_this_cell,_xyz_in_Å": "the vacant site: -0.21 -0.57 0.60; H 167: 0.00 0.00 0.00; Ga 30: 1.37 -0.91 -0.38; Zn 66: -0.84 1.15 1.01; O 152: -1.93 -0.22 1.79; In 6: -1.70 -1.41 -1.18; O 104: 0.29 -1.83 -1.70; O 74: 2.44 -0.07 1.00; O 128: 1.54 -2.56 0.49; O 90: 0.75 1.90 2.03; O 80: 2.32 0.09 -1.73; Ga 45: 1.66 0.38 2.64; O 142: -1.59 0.26 -2.47; O 149: 0.82 2.76 -0.71; O 103: -1.40 -3.21 -0.06; Ga 32: -1.27 -0.83 3.46; O 134: 0.60 -0.72 3.63; O 148: -2.02 2.44 0.28; Ga 26: 1.77 1.84 -2.03; O 141: -3.51 -0.82 -0.38; Zn 57: 0.39 -3.87 -0.30; O 146: -1.42 -2.65 3.16; Ga 28: -3.74 -0.64 1.52; Ga 33: -0.98 3.43 -0.84; Ga 37: -0.40 0.34 -3.87; In 20: 2.17 3.21 0.89; In 21: -3.09 0.95 4.29", "about_this_form": ["A wider search in r²SCAN has since found a lower form at this site and charge.", "In r²SCAN this form's highest filled level lies over the conduction edge or within 0.3 eV of it, so in a larger cell the band may take its electrons.", "The perfect film here is a lower form of the cell, to which the search for this defect led, though the drawn atoms are the first form's.", "Its H is bonded as at charge +1, and metals nearby trap the two further electrons. Except in Ga-rich films with no In, such forms nearly always lie over their site's form at +1 in HSE06, even with the Fermi level at the conduction edge.", "The film doesn't go back once this defect is undone, so its changes include a lasting rearrangement."], "atoms": [{"line": "O 1s of atom 146", "is": "the most changed O within 4 Å", "neighbours_(and_how_many_O_each_metal_has)": "Ga at 1.85 Å (3 O), Zn at 1.87 Å (4 O), In at 2.05 Å (5 O)", "from_the_defect_Å": 3.52, "in_the_perfect_film": "Ga at 1.80 Å (4 O), Zn at 1.91 Å (4 O), In at 2.08 Å (5 O)", "moved_from_there_Å": 0.51, "initial-state_shift_in_r²SCAN_eV": -0.6, "of_which_the_change_from_the_perfect_film_eV": -0.43, "shift_with_the_hole_eV": {"r²SCAN": -0.52, "LAK": -0.56, "HSE06": -0.56}}, {"line": "Ga 2p of atom 30", "is": "the nearest metal to an H on metal", "neighbours": "O at 1.88, 1.93, 1.93 and 1.94 Å; H at 1.68 Å; nearest metal Ga at 3.05 Å", "from_the_defect_Å": 1.68, "in_the_perfect_film": "O at 1.90, 1.92, 1.93, 2.04, 2.11 and 2.21 Å; nearest metal Ga at 2.93 Å", "moved_from_there_Å": 0.27, "initial-state_shift_in_r²SCAN_eV": 0.22, "of_which_the_change_from_the_perfect_film_eV": 0.04, "shift_with_the_hole_eV": {"r²SCAN": 0.08, "LAK": 0.1, "HSE06": 0.11}}, {"line": "In 3d of atom 21", "is": "a metal with a share of the trapped electrons", "neighbours": "O at 2.15, 2.19, 2.22 and 2.33 Å; nearest metal Ga at 2.68 Å", "from_the_defect_Å": 4.92, "in_the_perfect_film": "O at 2.10, 2.11, 2.15, 2.16 and 2.20 Å; nearest metal Ga at 3.01 Å", "moved_from_there_Å": 0.27, "s_electrons_gained_in_r²SCAN": 0.13, "initial-state_shift_in_r²SCAN_eV": 0.06, "of_which_the_change_from_the_perfect_film_eV": -0.08, "shift_with_the_hole_eV": {"r²SCAN": -0.45, "LAK": -0.47, "HSE06": -0.54}}, {"line": "Ga 2p of atom 32", "is": "a metal with a share of the trapped electrons", "neighbours": "O at 1.85, 1.87 and 1.91 Å; nearest metal In at 2.68 Å", "from_the_defect_Å": 3.06, "in_the_perfect_film": "O at 1.80, 1.86, 1.91 and 1.92 Å; nearest metal Ga at 2.93 Å", "moved_from_there_Å": 2.28, "s_electrons_gained_in_r²SCAN": 0.08, "initial-state_shift_in_r²SCAN_eV": -0.21, "of_which_the_change_from_the_perfect_film_eV": -0.36, "shift_with_the_hole_eV": {"r²SCAN": -0.79, "LAK": -0.86, "HSE06": -0.85}}], "other_atoms_within_4_Å": {"columns": "the atom (and its neighbours), its distance from the defect in Å, its initial-state shift in r²SCAN, and the change in that from the perfect film, in eV", "rows": ["Zn 66 (3 O and 1 H, was 4 O) 1.75 0.68 0.71", "O 152 (Ga2Zn, was InGaZn) 2.12 -0.20 0.07", "In 6 (5 O, was 6 O) 2.47 -0.20 0.05", "O 104 (In2GaZn) 2.52 -0.21 -0.01", "O 74 (Ga3) 2.63 0.05 0.12", "O 128 (Ga2Zn, was Ga3Zn) 2.66 -0.22 -0.39", "O 90 (InGaZn2) 2.88 0.80 0.21", "O 80 (InGa2) 2.89 0.55 0.38", "Ga 45 (4 O) 2.92 0.09 0.13", "O 142 (InGaZn) 2.95 -0.18 -0.06", "O 149 (InGa2) 2.96 0.68 0.16", "O 103 (In2Zn) 2.97 -0.57 0.06", "O 134 (InGa2) 3.14 0.01 -0.22", "O 148 (InGaZn) 3.18 -0.10 0.10", "Ga 26 (4 O) 3.26 0.27 0.27", "O 141 (In3Ga) 3.45 -0.52 -0.35", "Zn 57 (5 O) 3.48 0.05 0.16", "Ga 28 (5 O) 3.64 -0.11 -0.17", "Ga 33 (4 O) 3.67 -0.10 0.12", "Ga 37 (4 O) 3.91 0.02 0.16", "In 20 (6 O) 3.98 0.74 0.00"]}, "initial-state_shifts_in_r²SCAN_of_the_cell's_95_O": {"mean_change_from_the_perfect_film_of_the_13_within_4_Å_eV": -0.03, "greatest_eV": {"here": 0.91, "at_the_same_sites_in_the_perfect_film": 0.89}, "number_over_+0.8_eV": {"here": 2, "at_the_same_sites_in_the_perfect_film": 1}}, "rough_addition_to_the_shifts_beside_the_defect_if_it_were_alone,_with_no_background_or_free_carriers,_as_a_point_charge_in_the_film's_calculated_static_permittivity_eV": -0.2, "mean_seconds_for_one_hole_on_16_vCPUs,_with_the_last_two_starting_from_r²SCAN's_orbitals": {"the start in PBEsol": 264, "r²SCAN": 444, "LAK": 540, "HSE06": 2767}, "run_times": ["r²SCAN ground state, with core levels and field gradients, in VASP, 2 runs (168 atoms): 633 to 675 s each on 16 vCPUs (AMD EPYC, Intel Xeon).", "single points with a core hole in r²SCAN, then LAK, then HSE06, in VASP, 4 runs (168 atoms): 2,795 to 5,271 s each on 16 vCPUs (AMD EPYC, Intel Xeon).", "LAK ground state, with core levels and field gradients, in VASP (168 atoms): 741 s on 16 vCPUs (Intel Xeon).", "HSE06 ground state, with core levels and field gradients, in VASP (168 atoms): 3,112 s on 16 vCPUs (Intel Xeon)."]}